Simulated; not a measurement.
{"formula": "MgZr3Ru2", "space_group": "P4/mmm", "property": "orbital make-up of the electronic states", "method": {"name": "r²SCAN, with Löwdin's projections of the states", "program": "our DFT code", "known_error": "In our tests on 61 crystals, our DFT code and VASP agreed within 0.05 eV on a centre and 1 point on a share nine times in ten, but another choice of orbitals often changes a share by 10 to 60% of itself, and typically moves a centre by 0.1 eV, or by 0.3 for an early metal's d and 0.7 for a metal's p."}, "notes": ["Our DFT code projects the states on free atoms' orbitals, made orthogonal by Löwdin's method, and our own script averages over energy, so counts and shares are approximate.", "A shell's centre is the mean energy of the middle 80% of its filled states, over all its element's atoms, and its marks are the means around their 10% and 90% points. Its count includes its share of the bonds, so a formally empty shell has one too.", "Energies are from the Fermi level, and states are counted down to −12 eV, or −17 for Zr 4d. A shell may have gaps between its marks, so its centre is a mean and needn't be a level. Weight in a distant band can pull a mark far out, and the centre too.", "Densities of states are of both spins, and are converged to about 5%, except beside narrow peaks and in dips. Those at the Fermi level are averaged over about 0.1 eV, so beside a steep edge they take in its tail.", "The rest of the states lies in shells that aren't named, such as most elements' outer s, or in no orbital, as between the atoms. Most metals' empty p shells aren't projected on, so their neighbours' counts and shares take in part of that weight."], "values": {"filled_shells": {"Zr 4d": {"electrons_per_atom": 3.1, "centre_eV": -2.3, "lower_mark_eV": -4.1, "upper_mark_eV": -0.4}, "Ru 4d": {"electrons_per_atom": 7.4, "centre_eV": -2.75, "lower_mark_eV": -4.0, "upper_mark_eV": -1.5}}, "states_at_the_fermi_level_per_eV_per_atom": 0.27, "mean_states_per_eV_per_atom_in_ranges_from_the_fermi_level": {"−1.5 to 0 eV": 0.59, "−0.3 to 0 eV": 0.43, "0 to 0.3 eV": 0.35, "0 to 1.5 eV": 1.0}, "shares_at_the_fermi_level_percent": {"Zr 4d": 57, "Ru 4d": 22, "the rest": 21}, "states_at_the_fermi_level_per_eV_per_atom_of_its_element": {"Zr 4d": 0.31, "Ru 4d": 0.18}}, "structure": {"cell": {"a": 3.296, "c": 10.3}, "sites": [["Mg", "1a", 0, 0, 0], ["Zr", "1d", 0.5, 0.5, 0.5], ["Zr", "2h", 0.5, 0.5, 0.1878], ["Ru", "2g", 0, 0, 0.3414]], "relaxed_in": "r²SCAN", "starting_structure": "a calculated one from the Alexandria database"}, "ground_state": {"method": "r²SCAN", "program": "our DFT code", "energy_above_hull_meV_per_atom": 63, "magnetic_order": "none"}, "notes_on_the_results": {"notes": ["Within 1.5 eV of the Fermi level the density of states, per eV and atom and averaged over about 0.1 eV, is highest (1.50) at +1.35 eV. Within 1.5 eV of the Fermi level it is lowest (0.26) at −0.05 eV."]}, "run_times": {"this_property": ["Our DFT code, r²SCAN single point with density of states (6 atoms, 484 k-points, 2,800-point k-mesh for the density of states): 29 s on 4 vCPUs (AMD EPYC)."]}}